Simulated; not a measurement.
{"formula": "Ba3Sr2In3", "space_group": "Immm", "property": "magnetic ground state among collinear orders", "method": {"name": "r²SCAN", "program": "dft", "known_error": "On metals with no moment on V to Ni or in an f shell in our tests, it told rightly whether a magnet has a net moment or is an antiferromagnet in 4 of 7, gave moments to 7 of 18 that have no magnetic order, and made weak magnets' moments several times too large. Its competing phases and elements may have used any of our builds. Put on one zero, their energies agreed within 0.13 meV per atom in nine of ten, but about one magnetic run in fifty ended in another state."}, "notes": ["The moments are spins alone, and a site's is that within a sphere whose radius is about 0.4 of its atom's shortest bond.", "A label such as In2 counts that element's sites, in the structure's order."], "caution": "Some of these results are doubtful; see the notes after them.", "structure": {"cell": {"a": 4.274, "b": 6.208, "c": 25.885}, "sites": [["Ba", "2a", 0, 0, 0], ["Ba", "4j", 0.5, 0, 0.386], ["Sr", "4i", 0, 0, 0.2206], ["In", "2c", 0.5, 0.5, 0], ["In", "4j", 0.5, 0, 0.1162]], "relaxed_in": "r²SCAN", "starting_structure": "a calculated one from the Alexandria database"}, "values": {"magnetic_order": "antiferromagnetic", "kind_of_order_is_decided_in_this_method": true, "net_moment_μB_per_formula_unit": 0.0, "site_moments_μB": {"Sr": [0.07, -0.07], "In2": [0.04, -0.04]}, "list_of_orders": [{"order": "the ground state's order", "energy_meV_per_magnetic_atom": -4.9}, {"order": "parallel spins", "energy_meV_per_magnetic_atom": 0}, {"order": "no moments", "energy_meV_per_magnetic_atom": 13.9}]}, "ground_state": {"method": "r²SCAN", "program": "dft", "energy_above_hull_meV_per_atom": 78}, "notes_on_the_results": {"notes": ["By their coarse meshes of k-points, the list's energies can be several meV off.", "Spins are opposed in all of the In2–Sr pairs at 3.45 Å and in none of the Sr–Sr pairs at 4.06 Å. Only some starts reach its moments, and DFT often gives such a metal moments that the real one lacks, so this one's may not be real.", "This is the lowest state found from seven collinear starts. The list's distances and energies, per magnetic atom, are from rougher runs with fewer k-points, on the structure relaxed from parallel spins. With the two compared states relaxed and with the full k-points, this state lies 4.4 meV per magnetic atom below parallel spins. Most of the moment lies outside the spheres of the atoms that count as magnetic, so these energies aren't couplings between those atoms' spins. The atoms that count as magnetic here are all of the Sr and 2/3 of the In."]}}